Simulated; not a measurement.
{"formula": "AgCu2O2(SO4)2", "space_group": "C2/m", "property": "orbital make-up of the electronic states", "method": {"name": "r²SCAN, with Löwdin's projections of the states", "program": "our DFT code", "known_error": "In our tests on 61 crystals, our DFT code and VASP agreed within 0.05 eV on a centre and 1 point on a share nine times in ten, but another choice of orbitals often changes a share by 10 to 60% of itself, and typically moves a centre by 0.1 eV, or by 0.3 for an early metal's d and 0.7 for a metal's p."}, "notes": ["Our DFT code projects the states on free atoms' orbitals, made orthogonal by Löwdin's method, and our own script averages over energy, so counts and shares are approximate.", "A shell's centre is the mean energy of the middle 80% of its filled states, over all its element's atoms, and its marks are the means around their 10% and 90% points. Its count includes its share of the bonds, so a formally empty shell has one too.", "What a shell has below the lowest energy that is counted, as in the 2s bands of N, O and F, is left out, so its count can be short.", "Energies are from the Fermi level, and states are counted down to −12 eV. A shell may have gaps between its marks, so its centre is a mean and needn't be a level. Weight in a distant band can pull a mark far out, and the centre too.", "Densities of states are of both spins, and are converged to about 5%, except beside narrow peaks and in dips. Those at the Fermi level are averaged over about 0.1 eV, so beside a steep edge they take in its tail.", "The rest of the states lies in shells that aren't named, such as most elements' outer s, or in no orbital, as between the atoms. Most metals' empty p shells aren't projected on, so their neighbours' counts and shares take in part of that weight.", "The remaining notes are on the crystal's structure and ground state.", "r²SCAN binds monovalent Cu in oxides too weakly against divalent Cu and the metal, by about 0.1 eV for each Cu atom in our test against measurement. So it makes Cu₂O unstable against CuO and Cu, though the real one is stable.", "Without a U, r²SCAN can turn an insulating oxide or halide with moments into a metal.", "r²SCAN can give a metal moments that are too large, or that the real one lacks, and can choose the wrong order."], "caution": "The crystal's structure or ground state is in some doubt; see the notes after the results.", "structure": {"cell": {"a": 8.705, "b": 5.9, "c": 7.951, "beta": 119.39}, "sites": [["Ag", "2a", 0, 0, 0], ["Cu", "4f", 0.25, 0.25, 0.5], ["S", "4i", 0.4255, 0, 0.208], ["O", "4i", 0.1628, 0, 0.545], ["O", "4i", 0.306, 0, 0.0026], ["O", "4i", 0.3355, 0, 0.3222], ["O", "8j", 0.0421, 0.2905, 0.2568]], "relaxed_in": "r²SCAN", "starting_structure": "a calculated one from the Materials Project"}, "values": {"filled_shells": {"Ag 4d": {"electrons_per_atom": 9.9, "centre_eV": -1.03, "lower_mark_eV": -2.4, "upper_mark_eV": -0.4}, "Cu 3d": {"electrons_per_atom": 9.0, "centre_eV": -3.37, "lower_mark_eV": -5.9, "upper_mark_eV": -1.4}, "S 3p": {"electrons_per_atom": 1.2, "centre_eV": -7.03, "lower_mark_eV": -8.3, "upper_mark_eV": -3.6}, "O 2p": {"electrons_per_atom": 4.8, "centre_eV": -3.77, "lower_mark_eV": -7.7, "upper_mark_eV": -1.1}}, "states_at_the_fermi_level_per_eV_per_atom": 0.064, "mean_states_per_eV_per_atom_in_ranges_from_the_fermi_level": {"−1.5 to 0 eV": 0.83, "−0.3 to 0 eV": 0.19, "0 to 0.3 eV": 0.14, "0 to 1.5 eV": 0.22}, "shares_at_the_fermi_level_percent": {"O 2p": 84, "Cu 3d": 12, "Ag 4d": 2, "the rest": 2}, "states_at_the_fermi_level_per_eV_per_atom_of_its_element": {"Ag 4d": 0.021, "Cu 3d": 0.058, "S 3p": 0.0, "O 2p": 0.08}}, "ground_state": {"method": "r²SCAN", "program": "our DFT code", "energy_above_hull_meV_per_atom": 147, "magnetic_order": "ferromagnetic", "kind_of_order_is_decided_in_this_method": false}, "notes_on_the_results": {"notes": ["Within 1.5 eV of the Fermi level the density of states, per eV and atom and averaged over about 0.1 eV, is highest (1.57) at −1.15 eV. It stays above half of that from −2.08 to −0.73 eV. Within 1.5 eV of the Fermi level it is lowest (0.000) at the upper end of that range.", "The remaining notes are on the crystal's structure and ground state.", "The magnetic order is undecided, since the lowest states are too close to rank with confidence."]}, "run_times": {"this_property": ["Our DFT code, r²SCAN single point with density of states (15 atoms, 7×7×7 k-mesh, 15×15×15 k-mesh for the density of states, spin-polarised): 1.9 min on 16 vCPUs (AMD EPYC)."]}}